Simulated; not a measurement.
{"formula": "Rb2SeS3", "space_group": "C2/c", "property": "band gap", "method": {"name": "HSE06, without phonons or spin–orbit coupling, but for the values that name the coupling", "program": "dft", "known_error": "In our tests on 150 semiconductors to which it gave 1 to 4 eV, HSE06 missed the measured gap by 0.3 eV on average, and was up to about 1 eV too narrow in ionic ones."}, "notes": ["HSE06's band edges were sought on its k-mesh, at points where the ground state's bands lie at or near their edges, and where its own levels pointed to a narrower gap. So a place that symmetry doesn't fix is usually taken from those bands, and is only rough.", "Coordinates of k are in the reciprocal axes of the conventional cell."], "structure": {"cell": {"a": 11.374, "b": 6.278, "c": 10.906, "beta": 119.99}, "sites": [["Rb", "8f", 0.166, 0.157, 0.1141], ["Se", "4e", 0, 0.4533, 0.25], ["S", "4e", 0, 0.8032, 0.25], ["S", "8f", 0.176, 0.3306, 0.5106]], "relaxed_in": "r²SCAN+rVV10", "starting_structure": "a calculated one from the Alexandria database"}, "values": {"band_gap_eV": 1.74, "gap_type": "indirect", "valence_top_at": "zone-boundary point k = (0.5, 0.5, −0.5)", "conduction_bottom_at": "Γ", "least_direct_gap_eV": 1.84, "least_direct_gap_at": "near k = (0.65, 0.18, −0.61)", "band_gap_with_spin_orbit_eV": 1.74}, "ground_state": {"method": "r²SCAN+rVV10", "program": "dft", "energy_above_hull_meV_per_atom": 54, "band_gap_eV": 1.19, "magnetic_order": "none"}, "notes_on_the_results": {"notes": ["Spin–orbit coupling doesn't change the gap in r²SCAN on this structure, and so is taken not to change HSE06's."]}, "run_times": {"this_property": ["HSE06 single point with band energies (12 atoms, 60 k-points, bands at 4 k-points): 41 s on 16 vCPUs (Intel Xeon).", "r²SCAN single point, 2 runs (12 atoms): 12 s (30 k-points) and 27 s (120 k-points) on 4 vCPUs (Intel Xeon).", "r²SCAN single point with band energies (12 atoms, 30 k-points, bands at 89 k-points): 13 s on 16 vCPUs (Intel Xeon).", "r²SCAN single point with band energies, 2 runs (12 atoms, 30 k-points): 18 s (bands at 15 k-points) and 28 s (bands at 42 k-points) on 4 vCPUs (Intel Xeon).", "r²SCAN+SOC single point with band energies (12 atoms, 30 k-points, with a search for the band edges over many further k-points): 16 s on 16 vCPUs (Intel Xeon).", "Together these used 24 vCPU-minutes.", "Of these, the runs added for a study of the band edges with spin–orbit coupling (methods run: r²SCAN, r²SCAN+SOC) used 13 vCPU-minutes.", "A calculation may also rest on runs that weren't added for it."]}}